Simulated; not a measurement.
{"formula": "CsNaOsO4", "space_group": "I-4", "property": "effective masses", "method": {"name": "r²SCAN without spin–orbit coupling or phonons, as the bare bands' conductivity masses, averaged over each edge's carriers at 300 K", "program": "The DFT code and BoltzTraP2 26.3.1"}, "notes": ["A carrier's mass is the harmonic mean over directions.", "The distance to the next band is the least at one k-point, among the states within 0.1 eV of the edge.", "A density-of-states mass gives the effective density of states at 300 K, and can lie under the conductivity mass where a band isn't parabolic.", "Values are capped at 50 mₑ. A heavier mass is only rough, and the interpolation's noise can make it far too light.", "Coordinates of k are in the reciprocal axes of the conventional cell.", "The remaining notes are on the crystal's structure and ground state.", "The gap in r²SCAN is typically 20 to 30% too narrow, by our tests."], "caution": "Some of these results are doubtful; see the notes after them.", "structure": {"cell": {"a": 6.374, "c": 8.041}, "sites": [["Cs", "2a", 0, 0, 0], ["Na", "2b", 0, 0, 0.5], ["Os", "2c", 0, 0.5, 0.25], ["O", "8g", 0.1153, 0.264, 0.3232]], "relaxed_in": "r²SCAN", "starting_structure": "a calculated one from the Alexandria database"}, "values": {"electron_mass_mₑ": 6.9, "electron_masses_by_direction_mₑ": {"in the ab plane": 6.1, "along c": 9.6}, "electron_density_of_states_mass_mₑ": 5.5, "effective_density_of_conduction_states_at_300_K_per_cm3": 3.3e+20, "conduction_bottom_at": "zone-boundary point k = (0, 0, 1)", "distance_to_the_next_conduction_band_eV": 0.41, "hole_mass_mₑ": 33, "hole_masses_by_direction_mₑ": {"in the ab plane": 22, "along c": "over 50"}, "hole_density_of_states_mass_mₑ": 25, "effective_density_of_valence_states_at_300_K_per_cm3": 3.2e+21, "valence_top_at": "zone-boundary point k = (0.5, 0.5, 0.5)", "distance_to_the_next_valence_band_eV": 2.1}, "ground_state": {"method": "r²SCAN", "program": "dft", "energy_above_hull_meV_per_atom": 87, "magnetic_order": "none"}, "notes_on_the_results": {"notes": ["Holes, whose edge lies at the zone-boundary point k = (0.5, 0.5, 0.5): 22.2 mₑ in the ab plane and 2000 along c, with a harmonic mean of 33.1. Their density-of-states mass, with all bands and valleys, is 25.1 mₑ. At the edge's own wavevector, the next band lies 2.11 eV lower. Among the states within 0.1 eV of the edge, that vertical distance falls to about 2.10 eV.", "The gap of these bands, 1.43 eV, is well under HSE06's with spin–orbit coupling, 2.55, but HSE06 can overstate the gaps of such compounds, so either may be the nearer."], "on_the_method": {"known_error": "We have no test on bands as narrow as its electrons' and holes', whose masses depend strongly on the functional, and whose real carriers often hop as small polarons."}}, "run_times": {"this_property": ["r²SCAN single point with band energies, 2 runs (7 atoms, 4×4×4 k-mesh): 10 s (bands at 114 k-points) and 15 s (bands at 52 k-points) on 4 vCPUs.", "r²SCAN single point with band energies, 2 runs (7 atoms, 4×4×4 k-mesh, bands at 320 k-points): 12 to 13 s each on 16 vCPUs (Intel Xeon).", "BoltzTraP2, band interpolation and Boltzmann transport (7 atoms, 3 bands, 126 irreducible k-points): 5 s on 4 vCPUs (AMD EPYC).", "Together these used 8.7 vCPU-minutes."]}}